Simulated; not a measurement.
{"formula": "TaAlGe", "space_group": "Fdd2", "property": "optical response and colour of a metal", "method": {"name": "r²SCAN", "program": "dft", "known_error": "In our tests on 21 metals, its reflectance near 633 nm missed the measured one by 4 percentage points in the median, but by 19 to 28 in copper, TiN and AuAl₂, and in an earlier test by 38 in VN."}, "notes": ["The spectrum is that of independent particles, without local fields or spin–orbit coupling. The free electrons' damping isn't calculated, but taken as 0.1 eV. The transitions between bands are smeared by 0.1 eV, and their lifetimes, which would smooth peaks and dips, are left out.", "A reflectance is a flat surface's at normal incidence, and the colour is that of its mirror reflection in daylight. They and ε are means over polarisations. The film is free-standing and has that mean ε, and the sunlight is AM1.5G. The sphere is far smaller than the wavelength, and a value for a range is a mean over photon energy. The dip is the lowest clear local minimum from 390 to 750 nm, and its place is only rough.", "The lowest plasmon is taken as the first energy at which ε₁ rises through zero with an ε₂ under 2, or under 5 if that zero is sharp. The strongest peak of energy loss can lie far higher. Over 8 eV ε₁ often grazes zero, so the plasmon can be many eV wide, and another zero could have counted. Its energy hasn't been tested against measurement."], "structure": {"cell": {"a": 5.055, "b": 8.927, "c": 8.53}, "sites": [["Ta", "8a", 0, 0, 0], ["Al", "8a", 0, 0, 0.3386], ["Ge", "8a", 0, 0, 0.6671]], "relaxed_in": "r²SCAN", "starting_structure": "a calculated one from the Open Quantum Materials Database"}, "values": {"unscreened_plasma_energy_of_free_electrons_eV": 4.37, "least_unscreened_plasma_energy_over_polarisations_eV": 4.32, "polarisation_of_plasmon_and_onset": "none, as they are those of the mean ε", "lowest_plasmon_eV": 19.1, "interband_onset_eV": null, "reflectance_percent": {"450 nm": 45, "550 nm": 47, "633 nm": 51, "650 nm": 51}, "permittivity_at_633_nm": {"ε1": 9.2, "ε2": 22}, "dip_in_reflectance": {"wavelength_nm": 390, "reflectance_percent": 42}, "interband_ε2": {"0.5 eV": 18, "0.75 eV": 16, "1 eV": 17, "1.25 eV": 15, "1.5 eV": 17, "2 eV": 22, "3 eV": 14, "5 eV": 19}, "colour_CIELAB": {"L*": 74, "a*": 3, "b*": 4, "C*": 5}, "sunlight_absorbed_by_an_opaque_piece_percent": 51, "daylight_through_a_10_nm_film_percent": 25, "width_of_hyperbolic_range_eV": 0.0, "absorption_of_a_small_sphere_in_water_um2_per_um3": {"400 to 700 nm": 11, "700 to 1350 nm": 5.0}, "mean_interband_ε2_from_800_to_2500_nm": 16}, "ground_state": {"method": "r²SCAN", "program": "dft", "energy_above_hull_meV_per_atom": 17, "magnetic_order": "none"}, "notes_on_the_results": {"notes": ["The free electrons' plasma energy is 4.37 eV (4.4 along a, 4.3 along b and 4.4 along c). The mean ε₁ first rises through zero at 0.87 eV, but with an ε₂ of 20 that is too damped to count as a plasmon. The lowest zero that is sharp, or has little loss, is the plasmon at 19.10 eV.", "Up to 8 eV, the mean ε₂ of the transitions between bands has local peaks of 22 at 1.9 eV and 20 at 4.4 eV. It is already over 1 at 0.3 eV, the lowest energy that is looked at, so no onset is given. A clear window, in which it stays under 1 just above the plasmon, is looked for only where the plasmon lies under 5 eV.", "At 633 nm, depending on the polarisation, it reflects 53% along a, 51% along b and 48% along c, a contrast of 4 points by the unrounded values.", "The absorption of a small sphere of it in water has no strong, clear peak between 0.5 and 5 eV, but rises to 27 μm² per μm³ by 5 eV. The sphere's plasmon needs ε₁ near −3.5 and a small ε₂.", "From 4.84 eV to 5.82 eV, ε₁ is negative for one polarisation and positive for another, and that is the widest of several such stretches. But to count as hyperbolic it has to be larger in size than ε₂ in both, and no such range is 0.05 eV wide. Within that stretch it comes nearest at 5.01 eV, where ε is 2.2 + 18i along a, −2.8 + 22i along b and 2.1 + 17i along c."]}, "run_times": {"this_property": ["r²SCAN single point with independent-particle optics (6 atoms, 9×9×9 k-mesh, 71 bands, k·p interpolation between the k-points): 81 s on 4 vCPUs (AMD EPYC)."]}}